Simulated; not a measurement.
{"series": "Permittivity and gap: perovskite ATiO₃ with 1 W for Ti and 1 A vacancy in 8 formula units, in the lowest arrangement found, stress-free", "what_changes": "A", "about": "These values are gathered from the members' own records, and the series may have further members that aren't given here. A pair of members is compared in the methods that have both. The methods disagree on it if two put it in opposite orders, each by more than any stated margin, and it's otherwise too close to tell if one is within that margin. Signs are counted likewise. A percentage is null where the mean size is within the margin. Agreement between methods doesn't show that they're right.", "quantities": [{"quantity": "1000 over the mean static permittivity", "methods_and_checks": [{"for": ["Ba"], "about": "DFT in VASP at 0 K, in small ordered cells, from structures that the learned potential PET-MAD proposed. Each functional has its own relaxations. A ferroelectric cell's permittivity is that of one frozen domain. So a dopant or strain that makes it more polar can lower it here, and yet raise it at room temperature, by bringing the Curie point nearer. No such permittivity has a check against measurements. Of the checks against measurements that bear on such cells, r²SCAN+rVV10 passed 2 and missed 3, as the members' records say. It missed the check of changes with doping and alloying. A doped cell is one arrangement in one shape of cell, either of which can decide the sign of a change."}, {"for": ["Ca"], "about": "DFT in VASP at 0 K, in small ordered cells, from structures that the learned potential PET-MAD proposed. Each functional has its own relaxations. A ferroelectric cell's permittivity is that of one frozen domain. So a dopant or strain that makes it more polar can lower it here, and yet raise it at room temperature, by bringing the Curie point nearer. No such permittivity has a check against measurements. Of the checks against measurements that bear on such cells, r²SCAN+rVV10 passed 2 and missed 3, as the members' records say. It missed the check of changes with doping and alloying. A doped cell is one arrangement in one shape of cell, either of which can decide the sign of a change. Undoped CaTiO₃'s permittivity in r²SCAN+rVV10 is about 290 to 590 along its axes, against a measured 170 at room temperature (quoted by Železný and others)."}, {"for": ["Sr"], "about": "DFT in VASP at 0 K, in small ordered cells, from structures that the learned potential PET-MAD proposed. Each functional has its own relaxations. A ferroelectric cell's permittivity is that of one frozen domain. So a dopant or strain that makes it more polar can lower it here, and yet raise it at room temperature, by bringing the Curie point nearer. No such permittivity has a check against measurements. Of the checks against measurements that bear on such cells, r²SCAN+rVV10 passed 2 and missed 3, as the members' records say. It missed the check of changes with doping and alloying. A doped cell is one arrangement in one shape of cell, either of which can decide the sign of a change. Undoped SrTiO₃ is slightly ferroelectric here in r²SCAN+rVV10 and PBEsol, but not in the LDA, so a change that undoes this can raise its permittivity. The real crystal isn't polar even when cold, because of its ions' quantum motion, which is left out here."}], "members": [{"member": "Ba", "note": "By formal charges, its ions' shifts give a polarisation in µC/cm² of 20.4 in r²SCAN+rVV10, 19.4 in PBEsol and 15.4 in the LDA. Its own record lists a doubt.", "r²SCAN+rVV10": 8.9, "PBEsol": 9.3, "LDA": 11.0}, {"member": "Ca", "note": "By formal charges, its ions' shifts give a polarisation in µC/cm² of 12 in r²SCAN+rVV10, 12.9 in PBEsol and 9 in the LDA. Its own record lists a doubt.", "r²SCAN+rVV10": 7.5, "PBEsol": 7.4, "LDA": 7.3}, {"member": "Sr", "note": "By formal charges, its ions' shifts give a polarisation in µC/cm² of 12.6 in r²SCAN+rVV10, 14.6 in PBEsol and 11.4 in the LDA. Its own record lists a doubt.", "r²SCAN+rVV10": 8.2, "PBEsol": 8.5, "LDA": 8.8}], "agreement": {"margin": 0.3, "all methods": {"on_each_member's_sign": {"agree": 3, "disagree": 0}, "on_each_pair's_order": {"agree": 3, "disagree": 0}}, "PBEsol against r²SCAN+rVV10": {"on_each_member's_sign": {"agree": 3, "disagree": 0}, "on_each_pair's_order": {"agree": 3, "disagree": 0}, "mean_difference": 0.2, "mean_absolute_difference_as_percent_of_the_mean_size": 3.3, "mean_absolute_difference_in_changes_between_members_as_percent_of_their_mean_size": 35.7}, "LDA against r²SCAN+rVV10": {"on_each_member's_sign": {"agree": 3, "disagree": 0}, "on_each_pair's_order": {"agree": 3, "disagree": 0}, "mean_difference": 0.833, "mean_absolute_difference_as_percent_of_the_mean_size": 11.8, "mean_absolute_difference_in_changes_between_members_as_percent_of_their_mean_size": 164.3}}}, {"quantity": "the permittivity between fields of ±1 MV/cm along the most polarisable axis", "methods_and_checks": ["DFT in VASP at 0 K, in small ordered cells, from structures that the learned potential PET-MAD proposed. Each functional has its own relaxations. Of the checks against measurements that bear on such cells, r²SCAN+rVV10 passed none and missed 1, as the members' records say. A doped cell is one arrangement in one shape of cell, either of which can decide the sign of a change."], "members": [{"member": "Ba", "note": "The field switches it in r²SCAN+rVV10 and PBEsol. Its own record lists a doubt.", "r²SCAN+rVV10": 133.0, "PBEsol": 130.0, "LDA": 117.0}, {"member": "Ca", "note": "Its own record lists a doubt.", "r²SCAN+rVV10": 153.0, "PBEsol": 164.0, "LDA": 127.0}, {"member": "Sr", "note": "The field switches it in r²SCAN+rVV10 and PBEsol. Its own record lists a doubt.", "r²SCAN+rVV10": 224.0, "PBEsol": 227.0, "LDA": 183.0}], "agreement": {"margin": 5.5, "all methods": {"on_each_member's_sign": {"agree": 3, "disagree": 0}, "on_each_pair's_order": {"agree": 3, "disagree": 0}}, "PBEsol against r²SCAN+rVV10": {"on_each_member's_sign": {"agree": 3, "disagree": 0}, "on_each_pair's_order": {"agree": 3, "disagree": 0}, "mean_difference": 3.67, "mean_absolute_difference_as_percent_of_the_mean_size": 3.3, "mean_absolute_difference_in_changes_between_members_as_percent_of_their_mean_size": 15.4}, "LDA against r²SCAN+rVV10": {"on_each_member's_sign": {"agree": 3, "disagree": 0}, "on_each_pair's_order": {"agree": 3, "disagree": 0}, "mean_difference": -27.7, "mean_absolute_difference_as_percent_of_the_mean_size": 16.3, "mean_absolute_difference_in_changes_between_members_as_percent_of_their_mean_size": 27.5}}}, {"quantity": "the gap, in eV", "methods_and_checks": ["DFT in VASP at 0 K, in small ordered cells, from structures that the learned potential PET-MAD proposed. Each functional has its own relaxations, but for the hybrids and any G₀W₀, which are on the r²SCAN+rVV10 structures. Of the checks against measurements that bear on such cells, HSE06 passed 1 and missed none, as the members' records say. A doped cell is one arrangement in one shape of cell, either of which can decide the sign of a change."], "members": [{"member": "Ba", "note": "Its own record lists a doubt.", "r²SCAN+rVV10": 2.24, "PBEsol": 1.85, "LDA": 1.72, "HSE06": 3.27, "dielectric-dependent hybrid": 3.32}, {"member": "Ca", "note": "Its own record lists a doubt.", "r²SCAN+rVV10": 2.45, "PBEsol": 2.11, "LDA": 2.08, "HSE06": 3.52, "dielectric-dependent hybrid": 3.51}, {"member": "Sr", "note": "Its own record lists a doubt.", "r²SCAN+rVV10": 2.07, "PBEsol": 1.77, "LDA": 1.7, "HSE06": 3.1, "dielectric-dependent hybrid": 3.11}], "agreement": {"margin": 0.02, "all methods": {"on_each_member's_sign": {"agree": 3, "disagree": 0}, "on_each_pair's_order": {"agree": 2, "disagree": 0, "too_close_to_tell": 1}}, "PBEsol against r²SCAN+rVV10": {"on_each_member's_sign": {"agree": 3, "disagree": 0}, "on_each_pair's_order": {"agree": 3, "disagree": 0}, "mean_difference": -0.343, "mean_absolute_difference_as_percent_of_the_mean_size": 15.2, "mean_absolute_difference_in_changes_between_members_as_percent_of_their_mean_size": 23.7}, "LDA against r²SCAN+rVV10": {"on_each_member's_sign": {"agree": 3, "disagree": 0}, "on_each_pair's_order": {"agree": 2, "disagree": 0, "too_close_to_tell": 1}, "mean_difference": -0.42, "mean_absolute_difference_as_percent_of_the_mean_size": 18.6, "mean_absolute_difference_in_changes_between_members_as_percent_of_their_mean_size": 39.5}, "HSE06 against r²SCAN+rVV10": {"on_each_member's_sign": {"agree": 3, "disagree": 0}, "on_each_pair's_order": {"agree": 3, "disagree": 0}, "mean_difference": 1.04, "mean_absolute_difference_as_percent_of_the_mean_size": 46.3, "mean_absolute_difference_in_changes_between_members_as_percent_of_their_mean_size": 10.5}, "dielectric-dependent hybrid against r²SCAN+rVV10": {"on_each_member's_sign": {"agree": 3, "disagree": 0}, "on_each_pair's_order": {"agree": 3, "disagree": 0}, "mean_difference": 1.06, "mean_absolute_difference_as_percent_of_the_mean_size": 47.0, "mean_absolute_difference_in_changes_between_members_as_percent_of_their_mean_size": 10.5}}}]}